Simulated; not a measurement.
{"formula": "RhVTe4", "space_group": "Cm", "property": "one free layer's structure and bands, and the energy to peel it off the crystal", "method": {"name": "r²SCAN+rVV10", "program": "dft", "known_error": "Layers with moments or a Hubbard U are all but untested against measurement, and in our tests of r²SCAN+rVV10 on others its exfoliation energies lay within the wide scatter of measurements for three crystals and 35% under the one measurement for a fourth, and of gapless layers only graphene has been compared, whose work function it put 0.3 eV too low."}, "notes": ["Energies are for each Å² that the layer has in the crystal.", "The layer is polar, so its work functions are for its lower face and then its upper one, by the heights in its structure.", "The layer's values leave out spin–orbit coupling.", "The free layer keeps the order of spins that it has within the crystal, though the crystal as a whole is antiferromagnetic, and no other was tried.", "r²SCAN can give a metal moments that the real one lacks, so the layer's may be false, and so may the bands that it has with them.", "The shortest contact between the crystal's layers is Te–Te.", "The layer was relaxed with about 14 Å of vacuum between its images, keeping its symmetry, and wasn't tested for distortions or unstable vibrations. Its cell is converged to about 0.3% by its stress, with any steps made between relaxations in fixed cells.", "The space group and the ground state are the bulk crystal's, as are the sizes of the errors in the later notes, though their warnings about the method hold for the layer too.", "The remaining notes are on the crystal's structure and ground state.", "r²SCAN+rVV10 can give a metal moments that are too large, or that the real one lacks, and can choose the wrong order."], "caution": "Some of these results are doubtful; see the notes after them.", "structure": {"free_layer": {"layer_group_in_its_standard_setting": "pm11", "cell": {"a": 3.657, "b": 6.228, "gamma": 90.0}, "columns": ["element", "x", "y", "height_Å", "moment_within_its_sphere_μB"], "atoms": [["Rh", 0.0, 0.0628, 0.062, 0.11], ["V", 0.5, 0.6614, -0.041, -0.99], ["Te", 0.0, 0.7697, -1.857, 0.09], ["Te", 0.5, 0.27, -1.357, 0.04], ["Te", 0.0, 0.4337, 1.44, 0.07], ["Te", 0.5, 0.9363, 1.857, 0.07]], "relaxed_in": "r²SCAN+rVV10"}, "bulk_crystal": {"cell": {"a": 13.593, "b": 3.828, "c": 6.31, "beta": 113.24}, "sites": [["Rh", "2a", 0, 0, 0], ["V", "2a", 0.4869, 0, 0.587], ["Te", "2a", 0.0987, 0, 0.4618], ["Te", "2a", 0.3919, 0, 0.1073], ["Te", "2a", 0.6377, 0, 0.9906], ["Te", "2a", 0.8488, 0, 0.5773]], "relaxed_in": "r²SCAN+rVV10", "starting_structure": "a calculated one from the Alexandria database"}}, "values": {"exfoliation_energy_meV_per_Å2": 25.4, "exfoliation_energy_meV_per_atom": 102, "exfoliation_energy_without_relaxing_the_layer_meV_per_Å2": 30.8, "layer_band_gap_eV": 0.0, "layer_states_at_fermi_level_per_eV_per_atom": 0.48, "layer_work_function_eV": [4.83, 4.81], "layer_step_in_vacuum_level_eV": 0.02, "layer_magnetic_order": "ferromagnetic", "layer_net_moment_μB_per_formula_unit": 0.56, "layer_thickness_between_outermost_nuclei_Å": 3.71, "layer_strain_when_freed_percent": {"least": -4.5, "greatest": -1.3}, "layer_spacing_in_the_crystal_Å": 6.25, "shortest_contact_between_layers_Å": 3.68}, "ground_state": {"method": "r²SCAN+rVV10", "program": "dft", "energy_above_hull_meV_per_atom": 69, "magnetic_order": "antiferromagnetic"}, "notes_on_the_results": {"notes": ["The layer's energy falls unusually far as it relaxes. That may mean that its electrons have settled in another state than the crystal's, and then its values are false.", "The remaining notes are on the crystal's structure and ground state.", "Another structure of this formula, one built by analogy with a form of TaRhTe₄, in space group Pmn2_1, lies 11 meV per atom below the crystal."]}, "run_times": {"this_property": ["r²SCAN+rVV10 single point, 13 runs (spin-polarised): from 18 s (6 atoms, 135 k-points, cell with vacuum) to 3.3 min (12 atoms, 810 k-points) on 16 vCPUs (AMD EPYC), summing to 24 min.", "r²SCAN+rVV10 relaxation in a fixed cell, 6 runs (6 atoms, 135 k-points, spin-polarised, cell with vacuum): from 27 s (5 steps) to 37 s (6 steps) on 16 vCPUs (AMD EPYC), summing to 3.3 min.", "r²SCAN+rVV10 single point with band energies, 3 runs (6 atoms, 135 k-points, spin-polarised, cell with vacuum): from 32 s (bands at 54 k-points) to 41 s (bands at 176 k-points) on 16 vCPUs (AMD EPYC), summing to 1.9 min.", "Together these used 7.9 vCPU-hours."]}}